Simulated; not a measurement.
{"fragment": "CF3CO", "formula": "C2OF3", "face": "Rh(100)", "about": "Part of a network of reactions for the thermal atomic layer deposition of Rh on itself. The slab was cut from the crystal at rev-vdW-DF2's lattice (a = 3.811 Å), and is 7.6 Å thick, with its lowest 60% of atoms held. In rev-vdW-DF2 its surface energy is 14% above that of the lowest face that was tried, (111). In rev-vdW-DF2's tests of this slab with Cl, CO and an adatom, a finer k-mesh than the energies' moved an energy of adsorption by up to 0.01 eV (0.6%), a wider cell (where the site was the same) by 0.007 eV (0.4%), and more held layers by 0.02 eV (1.1%), where the percentages are of those energies' mean size.", "method": "Plane-wave PAW DFT. rev-vdW-DF2 made the structures and vibrations, from starts that learned potentials proposed, and r²SCAN+rVV10, optB88-vdW and RPBE are single points on those structures. optB88-vdW is close kin to rev-vdW-DF2, so their agreement shows little, and RPBE has no dispersion, so it binds large fragments too weakly. A star marks what is adsorbed. Each fragment is alone in its cell on a clean face, where a film that grows is crowded and rough. Energies are electronic, with no zero-point energy unless they say so. The slab is Rh80, with its lowest 48 atoms held, in a cell of 1.16 nm² by 25 Å, with a dipole correction. Its k-mesh is 2×2 shifted for structures and 3×3 for energies, which are extrapolated from a Gaussian smearing of 0.2 eV. Each energy had a search for lower electronic states. rev-vdW-DF2's also tested for a magnet, and the other methods have spin only where it found one. Free molecules and solids were relaxed in rev-vdW-DF2 too, in cells and meshes of their own, and each method has one cutoff for them and the slab. Atoms count as bonded within 1.22 times the sum of their covalent radii plus 0.1 Å, and hollows of different stacking aren't told apart. Wavenumbers are with the slab held still, so by the reduced mass the stretch of a bond to one of its atoms is too low, by up to about half where that atom is much the lighter.", "search": "The learned potential PET-MAD relaxed 112 starts, which were made by docking it at random sites. It then tried 96 changes to the lowest. Another learned potential relaxed 144 more starts. DFT relaxed 4 of the proposed structures.", "known_errors": ["Against 9 binding energies of H, O and small molecules on Ru, Rh and Ir, derived from measurements, the mean absolute error was 0.33 eV (29% of the mean size) in rev-vdW-DF2, 0.49 (43%) in r²SCAN+rVV10, 0.33 (29%) in optB88-vdW and 0.29 (25%) in RPBE. In rev-vdW-DF2, all of them were too strong. RPBE's error is mostly that of NH₃ and two alkanes, which it binds too weakly or not at all. In rev-vdW-DF2, 7 differences between them of over 0.2 eV (0.61 on average) were 25% off, and 100% had the right sign. So rev-vdW-DF2 missed our pass mark (0.2 eV and 25%, with differences under 50% off and 85% right in sign). Trends between faces are barely tested. No measured case had a halogen, a precursor or a large ligand, or was on Mo or a compound.", "A random 75 early fragments were searched again, about three times as hard and from another seed. In rev-vdW-DF2 that found a state over 0.1 eV lower (3% of a mean formation energy) in 6 of them, by at most 0.8 eV. The larger ones among them had had about 50 to 65 starts on PET-MAD, where later ones have 112."], "formation_energy_eV": {"reaction": "H2O(g) + 2 CH4(g) + 3 HF(g) → CF3CO* + 6.5 H2(g)", "rev-vdW-DF2": 3.15, "r²SCAN+rVV10": 3.16, "optB88-vdW": 3.02, "RPBE": 4.66, "range": "1.64 eV, 47% of their mean size (0.14 eV without RPBE)", "signs": "agree"}, "in_rev-vdW-DF2": {"bonded": "O to 2 Rh; C to 2 Rh", "bonds_to_the_slab_Å": {"O1–Rh(s)": [2.12, 2.12], "C2–Rh(s)": [2.05, 2.05]}, "own_bonds_Å": {"O1–C2": 1.36, "C2–C3": 1.53, "C3–F4": 1.35, "C3–F5": 1.35, "C3–F6": 1.35}, "bader_charge_e": -0.68, "bader_charges_e": {"O1": -0.95, "C2": 0.39, "C3": 1.75, "F4": -0.64, "F5": -0.62, "F6": -0.62}, "work_function_eV": {"clean": 5.37, "with_it": 5.74}, "d_band_centre_of_the_bonded_atoms_when_clean_eV": -1.69, "largest_move_of_a_slab_atom_Å": 0.08, "wavenumbers_cm-1": "40 48 67 158 220 233 319 381 457 478 546 597 688 870 1028 1068 1090 1153", "poses_and_their_eV_above_it_on_the_structures_mesh": [["O to 2 Rh; C to 2 Rh", 0.0], ["O to 1 Rh; C to 1 Rh", 0.46]], "structure_Å": "O1 0.00 0.00 1.54; C2 0.00 1.36 1.46; C3 0.00 1.96 2.87; F4 -0.02 3.31 2.84; F5 1.09 1.58 3.56; F6 -1.09 1.56 3.56; Rh(s) -1.39 -0.61 0.06; Rh(s) 1.39 -0.61 0.06; Rh(s) -1.33 2.09 0.07; Rh(s) 1.33 2.09 0.08"}, "run_times": ["a search for a fragment's poses with the learned potential PET-MAD (86 atoms): 682 s on 16 vCPUs (AMD EPYC).", "relaxations with a learned potential, and not DFT (86 atoms): 22 s on one shared H100.", "rev-vdW-DF2 relaxation of a slab, 5 runs (80 to 86 atoms): 67 to 690 s each on 16 vCPUs (AMD EPYC, Intel Xeon).", "rev-vdW-DF2 single point on a slab, with a search for lower electronic states, 3 runs (80 to 86 atoms): 36 to 509 s each on 16 vCPUs (AMD EPYC).", "r²SCAN+rVV10 single point on a slab, with a search for lower electronic states, 2 runs (80 to 86 atoms): 157 to 737 s each on 16 vCPUs (AMD EPYC, Intel Xeon).", "optB88-vdW single point on a slab, with a search for lower electronic states, 2 runs (80 to 86 atoms): 129 to 139 s each on 16 vCPUs (Intel Xeon).", "RPBE single point on a slab, with a search for lower electronic states, 2 runs (80 to 86 atoms): 54 to 153 s each on 16 vCPUs (AMD EPYC, Intel Xeon).", "rev-vdW-DF2 force constants of an adsorbate by finite differences in the DFT code (86 atoms): 672 s on 16 vCPUs (AMD EPYC)."]}